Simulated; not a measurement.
{"formula": "CoSi2", "space_group": "Cmce", "property": "relaxed structure and formation energy", "method": {"name": "r²SCAN", "program": "dft", "known_error": "On alloys and other crystals with few anions or none in our tests, it missed measured formation enthalpies by 0.05 eV per atom and volumes by 1.5% on average. Its competing phases and elements may have used one too. Put on one zero, their energies agreed within 0.13 meV per atom in nine of ten, but about one magnetic run in fifty ended in another state."}, "notes": ["A learned potential took the relaxation's first steps, and DFT finished it. No distortion of lower symmetry was looked for, except any that an order of spins or orbitals brings, so the crystal may be unstable against one.", "The hull is built from a list of measured and predicted phases of these elements, in the same method. Most of those were relaxed by a learned potential and then loosely by DFT, which in a few left the potential's cell as it was.", "In our tests the cohesive energies of 22 transition metals missed by 0.4 eV per atom on average, and a compound carries its elements' errors in proportion.", "The states at the Fermi level are averaged over about 0.1 eV.", "A label such as Si1 counts that element's sites, in the structure's order.", "The formation energy is relative to ferromagnetic fcc Co (lower in r²SCAN than its usual form) and diamond Si.", "r²SCAN puts the magnetic metals Cr, Fe and Co too low in energy beside many of their compounds, so one that has been made can seem unstable, most of all where that element is among its competing phases. In our tests, the formation energies of CoSb, Co₂P, Zr₂Co, HfCo₂, FeGe, FeSi and Cr₃Si lay about 0.1 to 0.2 eV per atom above measured ones, but those of Pt's alloys with Cr or Fe (CrPt₃, FePt, FePt₃ and Fe₃Pt) lay about as far below."], "values": {"formation_energy_eV_per_atom": -0.341, "energy_above_hull_meV_per_atom": 61, "cohesive_energy_eV_per_atom": 5.03, "band_gap_eV": 0.0, "states_at_fermi_level_per_eV_per_atom": 0.22, "unenhanced_sommerfeld_coefficient_mJ_per_K2_per_mol_of_atoms": 0.52, "density_g_per_cm3": 5.21, "volume_Å3_per_atom": 12.22, "magnetic_order": "none", "dimensions_of_bonding": 3, "is_polar": false, "nearest_neighbours_Å": {"Co–Si": 2.31}, "neighbours": {"Co": "8 Si (2 at 2.31, 2 at 2.33 and 4 at 2.35 Å) and 1 Co at 2.45 Å", "Si1": "4 Co (2 at 2.31 and 2 at 2.33 Å) and 6 Si (4 at 2.66 and 2 at 2.67 Å)", "Si2": "4 Co at 2.35 Å and 3 Si (1 at 2.40 and 2 at 2.67 Å)"}, "lowest_mixture_of_other_formulas": [{"formula": "CoSi", "space_group": "P2_13", "share_of_atoms": 0.667, "formation_energy_eV_per_atom": -0.479, "structure_is_from": "the Materials Project"}, {"formula": "Si", "share_of_atoms": 0.333}], "energy_above_that_mixture_meV_per_atom": -21}, "measured": ["Measured on CoSi2 (Fm-3m): Sommerfeld coefficient 1.23 mJ/(K²·mol of atoms) (low-temperature specific heat).", "Measured on CoSi2 (Fm-3m): cohesive energy 341.1 kcal/mol (latent heat of sublimation).", "Measured on CoSi2 (Fm-3m): density 4.9 g/cm³ (300 K).", "Measured on CoSi2 (cubic, Fm-3m): density 4.9 g/cm³ (298 K).", "Measured on CoSi2 (cubic, Fm-3m): density 4.95 g/cm³.", "Measured on CoSi2 (Fm-3m): formation enthalpy -102.93 kJ/mol.", "Measured on CoSi2 (Fm-3m): formation enthalpy -102.9 kJ/mol.", "Measured on CoSi2 (Fm-3m): formation enthalpy -98.7 kJ/mol (powder, 298 K, Knudsen effusion mass spectrometry).", "Measured on CoSi2 (Fm-3m): volume 12.87 Å³/atom (diffraction)."], "structure": {"cell": {"a": 10.325, "b": 5.329, "c": 5.329}, "sites": [["Co", "8d", 0.1187, 0, 0], ["Si", "8e", 0.25, 0.2459, 0.25], ["Si", "8f", 0, 0.1594, 0.3405]], "relaxed_in": "r²SCAN", "before_relaxation": {"source": "a calculated one from the Alexandria database", "space_group": "Cmce", "cell": {"a": 10.368, "b": 5.383, "c": 5.379}, "sites": [["Co", "8d", 0.1191, 0, 0], ["Si", "8e", 0.25, 0.2477, 0.25], ["Si", "8f", 0, 0.1585, 0.342]]}}, "notes_on_the_results": {"notes": ["The crystal lies 61 meV per atom above another structure of this formula, a measured one (COD 1008148) in space group Fm-3m. That structure has a formation energy of −0.401 eV per atom and 12.5 Å³ per atom, and is listed with 3 atoms in its primitive cell. On its own mesh of k-points, that structure's gap is zero in r²SCAN.", "The relaxed crystal is itself among the listed phases, one built by analogy.", "No lower state came from starting with parallel or opposed spins.", "Its electrons could fill whole bands, but these overlap the next by at least 1.11 eV."]}, "run_times": {"relaxation_and_ground_state": ["The learned potential PET-OMat, first guess at the structure, which DFT may not use (12 atoms): 12 s on 4 vCPUs (AMD EPYC).", "r²SCAN single point, 6 runs (12 atoms): from 6 s (72 k-points, spin-polarised) to 16 s (240 k-points, spin-polarised, light settings) on 4 vCPUs (AMD EPYC), summing to 61 s.", "r²SCAN single point, 4 runs: from 5 s (12 atoms, 240 k-points, spin-polarised, light settings) to 18 s (12 atoms, 640 k-points) on 16 vCPUs, summing to 40 s.", "r²SCAN relaxation, 2 runs (12 atoms): 7 s (640 k-points, 4 steps) and 10 s (300 k-points, 7 steps) on 16 vCPUs (AMD EPYC).", "r²SCAN single point with band energies (12 atoms, 288 k-points, bands at 277 k-points): 11 s on 16 vCPUs (AMD EPYC).", "Together these used 23 vCPU-minutes."]}}